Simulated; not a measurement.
{"formula": "CaYRh2Zn", "space_group": "Imm2", "property": "surface energy and work function", "of": {"face": "(0 1 1)", "terminations": ["half a plane of Zn, with Rh at 1.26 Å and Ca at 1.40 Å beneath it as cut", "half a plane of Zn, with Rh at 1.27 Å and Y at 1.45 Å beneath it as cut"]}, "method": {"name": "r²SCAN on a slab", "program": "dft", "known_error": "In our r²SCAN tests, work functions were 0.2 eV too low on average and up to 0.7 (37 faces of 16 crystals), and five elements' mean surface energies within 21% of measurement; compounds' are untested."}, "notes": ["The surface stress is rough: in our test on one face of a metal, it went from 0.8 to 1.9 N/m with the mesh and the thickness.", "The cut leaves half of one plane on each side, and a face that ends in a whole plane can have very different values.", "The slab's two sides differ, so its energy and stress are their means, and any pair of numbers is in the order of the terminations.", "The slab is bare and stoichiometric. A learned potential (PET-OMat) chose its cut and starting positions, from which r²SCAN relaxed it, with its middle held. A reconstruction may have been missed, and no other thickness was tried."], "structure": {"cell": {"a": 4.076, "b": 5.818, "c": 8.354}, "sites": [["Ca", "2a", 0, 0, 0], ["Y", "2a", 0, 0, 0.4048], ["Rh", "4d", 0, 0.2647, 0.7061], ["Zn", "2b", 0, 0.5, 0.2073]], "relaxed_in": "r²SCAN", "starting_structure": "a calculated one from the Open Quantum Materials Database", "slab": {"atoms": 30, "thickness_A": 14.3, "surface_cell": {"a": 4.08, "b": 10.18, "gamma": 90.0}}}, "values": {"mean_surface_energy_J_per_m2": 1.26, "work_function_eV": [3.46, 3.73], "mean_tensile_surface_stress_averaged_over_directions_N_per_m": 0.8, "outer_atoms_move_out_from_slab_middle_A": [{"Zn": -0.17}, {"Zn": -0.14}]}, "ground_state": {"method": "r²SCAN", "program": "dft", "energy_above_hull_meV_per_atom": 0, "magnetic_order": "none"}, "notes_on_the_results": {"notes": ["The cut breaks 9.6 Ca–Y (3.64 Å), 9.6 Ca–Zn (3.18 to 3.39 Å), 9.6 Rh–Zn (2.55 Å), 9.6 Y–Zn (3.25 to 3.34 Å), 4.8 Ca–Rh (2.90 Å), 4.8 Rh–Rh (3.08 Å) and 4.8 Y–Rh (2.95 Å) bonds per nm², for the two new faces together.", "Another cut of this face gives 1.21 J/m², as the mean of its two sides."]}, "run_times": {"this_property": ["The learned potential PET-OMat, first guess at the structure, which DFT may not use (5 atoms): 11 s on 4 vCPUs (AMD EPYC).", "The learned potential PET-OMat, screening and relaxations of candidate slabs, 3 runs (at most 112 atoms): from 25 s (1 face) to 98 s (12 faces) on 16 vCPUs (AMD EPYC), summing to 2.5 min.", "r²SCAN relaxation in a fixed cell, 5 runs (cell with vacuum): from 27 s (15 atoms, 81 k-points, 4 steps) to 2.0 min (30 atoms, 36 k-points, 5 steps) on 16 vCPUs (Intel Xeon), summing to 5.1 min.", "r²SCAN single point, 7 runs: from 19 s (5 atoms, 14×14×14 k-mesh) to 2.2 min (30 atoms, 84 k-points, cell with vacuum) on 16 vCPUs (Intel Xeon), summing to 7.4 min.", "r²SCAN single point, 2 runs (5 atoms): 57 s (1,800 k-points) and 2.6 min (2,240 k-points) on 4 vCPUs (Intel Xeon).", "Together these used 4.3 vCPU-hours.", "These runs were for 5 cuts of its faces together."]}}